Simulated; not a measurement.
{"material": "amorphous Ga₀.₉La₀.₁O₁.₅ on 4H-SiC", "family": "amorphous insulators on GaN and silicon carbide", "design": {"channel": "4H-SiC", "host": "Ga", "guest": "La", "share": 0.1, "nitrogen": 0}, "what": "one cell of amorphous Ga₀.₉La₀.₁O₁.₅", "formula": "Ga43La5O72", "method": "Quenched from the melt with the learned potential PET-MAD, which also gave the vibrations, and relaxed with its cell in r²SCAN (our DFT code). The gap with vibrations is from one snapshot, so its difference from the gap at rest is noisy. A gap is at Γ. It passes over one filled level for every 20 anions, and up to as many empty ones that are spread over fewer than ten atoms. The optical permittivity is from r²SCAN in VASP.", "check_against_measurements": {"summary": "Barriers for holes were compared with 18 photoemission values from three groups, mostly of simple oxides on GaN. A change of insulator within one group's values was 0.63 eV off, against 1.03 eV for predicting no change, but among the metal oxides alone it was hardly better than predicting no change. Barriers for electrons failed the same check (1.6 eV off, no better than no change), and oxynitrides, the interface's own dipole and the other properties are unchecked.", "properties": {"barrier for holes": {"bar": "missed, with an error in a change of 0.63 eV, where 0.5 was allowed and predicting no change gives 1.03", "least_change_taken_as_resolved": "0.65 eV"}}, "failed": {"barrier for electrons": "an error in a change of 1.63 eV, against a bar of 0.50 and 1.60 for predicting no change"}}, "known_limit": "Against 12 measured cases on GaN and SiC, ten of this method's conduction edges were within about 0.8 eV, as often high as low. MgO's was about 3 eV too low, and that of an oxide of Al and Ti 1.5 eV too high. So a change in the barrier for electrons between insulators was no better than predicting none.", "caveats": ["By our own rule, a cell is partly crystallised if its cations' strongest Bragg peak is over half a perfect crystal's. Glassy ones have 0.15 to 0.4 of it, and some lie between.", "The hybrid's gaps of these glasses can miss those of real films by about 2 eV either way. Silica's is 9.9 eV against a measured 8.9 (Afanas'ev and Stesmans, 2000), and MgO's barriers on GaN are 2.3 eV for holes and 0.1 for electrons, against a measured 1.2 and 2.8 (Supardan and colleagues, 2019)."], "quench_ps": 14.7, "partly_crystallised": false, "density_g_cm3": 5.07, "optical_permittivity_zz": 3.444, "gap_ev": {"r2scan": 2.92, "hse06": 4.048, "dielectric_dependent_pbe0": 5.182, "dielectric_dependent_pbe0_with_vibrations": 4.95}, "cations": {"Ga": {"anions_around": 4.326, "median_bond_angstrom": 1.878}, "La": {"anions_around": 7.0, "median_bond_angstrom": 2.497}}, "largest_force_left_ev_angstrom": 0.037, "structure_from_learned_potential": {"lattice_angstrom": [[11.669, 0.0, 0.0], [0.0, 11.669, 0.0], [0.0, 0.0, 11.669]], "sites_fractional": [["O", 0.5066, 0.7364, 0.4843], ["Ga", 0.3839, 0.6647, 0.5604], ["O", 0.3698, 0.1104, 0.3123], ["O", 0.6646, 0.9258, 0.4683], ["Ga", 0.4745, 0.8145, 0.0547], ["O", 0.0931, 0.0359, 0.8044], ["Ga", 0.9506, 0.1888, 0.0929], ["La", 0.5366, 0.4774, 0.6555], ["O", 0.1101, 0.3089, 0.8116], ["Ga", 0.2157, 0.8403, 0.6435], ["O", 0.5723, 0.9427, 0.6967], ["O", 0.8063, 0.8105, 0.6731], ["O", 0.2317, 0.6996, 0.5628], ["La", 0.7609, 0.8552, 0.3031], ["O", 0.9506, 0.8273, 0.9354], ["O", 0.988, 0.1897, 0.6071], ["O", 0.0767, 0.1419, 0.1638], ["O", 0.9832, 0.8852, 0.2125], ["Ga", 0.2764, 0.0038, 0.3919], ["Ga", 0.8232, 0.5204, 0.7036], ["O", 0.2502, 0.5713, 0.9389], ["O", 0.4115, 0.9166, 0.4072], ["O", 0.3199, 0.7748, 0.0445], ["O", 0.1776, 0.359, 0.0231], ["O", 0.5739, 0.28, 0.6209], ["Ga", 0.7304, 0.9327, 0.7229], ["Ga", 0.3454, 0.5262, 0.3376], ["O", 0.9356, 0.5791, 0.6187], ["Ga", 0.858, 0.1105, 0.5683], ["Ga", 0.9242, 0.8345, 0.5734], ["O", 0.2029, 0.9235, 0.2765], ["Ga", 0.4806, 0.0775, 0.2012], ["O", 0.4135, 0.3822, 0.979], ["Ga", 0.317, 0.2739, 0.0481], ["Ga", 0.0873, 0.6229, 0.6146], ["O", 0.3079, 0.1825, 0.9114], ["O", 0.1303, 0.3817, 0.5796], ["Ga", 0.7263, 0.2463, 0.0817], ["O", 0.2163, 0.4072, 0.3533], ["Ga", 0.8346, 0.2831, 0.3455], ["O", 0.5156, 0.1566, 0.8231], ["O", 0.2871, 0.5244, 0.179], ["O", 0.5609, 0.2449, 0.3488], ["Ga", 0.083, 0.4279, 0.4319], ["O", 0.6185, 0.0304, 0.262], ["Ga", 0.1041, 0.9896, 0.1748], ["O", 0.4474, 0.1787, 0.0819], ["Ga", 0.1072, 0.0858, 0.5584], ["O", 0.861, 0.2996, 0.0035], ["Ga", 0.2681, 0.3097, 0.6165], ["Ga", 0.274, 0.6357, 0.7966], ["O", 0.2717, 0.2824, 0.198], ["O", 0.3976, 0.5197, 0.4922], ["O", 0.3489, 0.2828, 0.4831], ["O", 0.628, 0.362, 0.1156], ["Ga", 0.5968, 0.3771, 0.2744], ["Ga", 0.5138, 0.8995, 0.5373], ["O", 0.0578, 0.7834, 0.6381], ["O", 0.0662, 0.5834, 0.4469], ["O", 0.5154, 0.7614, 0.204], ["O", 0.9408, 0.3647, 0.4266], ["O", 0.4109, 0.6313, 0.7184], ["Ga", 0.0154, 0.9688, 0.9185], ["Ga", 0.5962, 0.6195, 0.2071], ["O", 0.0987, 0.6818, 0.1326], ["O", 0.8318, 0.2109, 0.2024], ["O", 0.73, 0.92, 0.8764], ["Ga", 0.021, 0.3241, 0.6801], ["La", 0.8359, 0.5633, 0.4323], ["O", 0.2193, 0.163, 0.658], ["Ga", 0.4505, 0.3045, 0.841], ["Ga", 0.2715, 0.2381, 0.3467], ["Ga", 0.9375, 0.8008, 0.0891], ["O", 0.6687, 0.1186, 0.0225], ["O", 0.5999, 0.5933, 0.0509], ["O", 0.9125, 0.0613, 0.0006], ["O", 0.9552, 0.9894, 0.5407], ["O", 0.7872, 0.5398, 0.8568], ["O", 0.0251, 0.4524, 0.2065], ["O", 0.5285, 0.0871, 0.5299], ["Ga", 0.6426, 0.0756, 0.4084], ["Ga", 0.5886, 0.1294, 0.6824], ["O", 0.1421, 0.9485, 0.0212], ["Ga", 0.2526, 0.8757, 0.9383], ["Ga", 0.7629, 0.9983, 0.0068], ["O", 0.1692, 0.1352, 0.415], ["O", 0.194, 0.9509, 0.5301], ["O", 0.8694, 0.6567, 0.0946], ["Ga", 0.4613, 0.8615, 0.7854], ["O", 0.2301, 0.7916, 0.8047], ["O", 0.7797, 0.1597, 0.4386], ["O", 0.153, 0.5484, 0.7438], ["O", 0.3858, 0.8545, 0.6448], ["O", 0.7149, 0.5273, 0.5934], ["O", 0.7721, 0.8657, 0.0958], ["O", 0.5302, 0.7825, 0.9075], ["O", 0.7376, 0.4072, 0.3332], ["Ga", 0.4954, 0.2399, 0.4901], ["Ga", 0.1845, 0.1627, 0.8143], ["Ga", 0.1481, 0.4491, 0.8932], ["Ga", 0.447, 0.0797, 0.9542], ["O", 0.9046, 0.7696, 0.4275], ["O", 0.581, 0.4074, 0.8463], ["O", 0.0057, 0.5008, 0.9512], ["O", 0.5038, 0.5048, 0.2742], ["O", 0.7468, 0.0874, 0.6791], ["O", 0.7127, 0.664, 0.299], ["O", 0.3085, 0.6853, 0.3322], ["Ga", 0.4338, 0.7768, 0.3426], ["Ga", 0.1743, 0.4073, 0.1799], ["O", 0.4713, 0.9685, 0.0777], ["O", 0.8882, 0.3756, 0.7458], ["Ga", 0.5556, 0.451, 0.9979], ["Ga", 0.2457, 0.6402, 0.083], ["Ga", 0.882, 0.4167, 0.9016], ["Ga", 0.9932, 0.5611, 0.1], ["La", 0.1093, 0.7564, 0.3493], ["La", 0.7413, 0.7227, 0.9326], ["O", 0.3704, 0.9613, 0.873], ["O", 0.3631, 0.366, 0.7254]]}, "structure_after_r2scan": {"lattice_angstrom": [[11.735, -0.142, 0.032], [-0.142, 11.932, 0.031], [0.032, 0.031, 11.334]], "sites_fractional": [["O", 0.5069, 0.7414, 0.4799], ["Ga", 0.383, 0.6727, 0.562], ["O", 0.3747, 0.1155, 0.325], ["O", 0.6689, 0.9275, 0.4754], ["Ga", 0.4744, 0.8228, 0.057], ["O", 0.086, 0.0419, 0.7973], ["Ga", 0.9495, 0.185, 0.0932], ["La", 0.527, 0.4723, 0.6364], ["O", 0.1086, 0.3092, 0.8108], ["Ga", 0.2146, 0.8381, 0.6445], ["O", 0.5692, 0.9458, 0.6973], ["O", 0.801, 0.8125, 0.6797], ["O", 0.2308, 0.704, 0.5574], ["La", 0.7584, 0.8479, 0.3088], ["O", 0.9499, 0.8287, 0.9312], ["O", 0.9893, 0.1874, 0.6083], ["O", 0.0748, 0.1393, 0.1643], ["O", 0.9844, 0.8836, 0.2154], ["Ga", 0.2772, 0.0054, 0.3958], ["Ga", 0.8177, 0.5127, 0.7058], ["O", 0.2515, 0.5715, 0.9413], ["O", 0.4092, 0.9155, 0.4036], ["O", 0.3208, 0.7765, 0.0486], ["O", 0.1838, 0.3589, 0.0203], ["O", 0.5655, 0.2759, 0.6143], ["Ga", 0.7259, 0.9352, 0.7207], ["Ga", 0.3448, 0.5284, 0.333], ["O", 0.9275, 0.588, 0.6265], ["Ga", 0.8607, 0.1078, 0.572], ["Ga", 0.9217, 0.8328, 0.5788], ["O", 0.2024, 0.928, 0.2775], ["Ga", 0.4847, 0.0836, 0.2065], ["O", 0.4219, 0.3774, 0.9767], ["Ga", 0.3204, 0.2744, 0.0477], ["Ga", 0.0812, 0.6244, 0.6162], ["O", 0.2996, 0.1745, 0.9189], ["O", 0.1298, 0.3811, 0.5762], ["Ga", 0.7292, 0.2442, 0.08], ["O", 0.215, 0.4099, 0.3524], ["Ga", 0.8327, 0.2869, 0.3503], ["O", 0.5112, 0.1579, 0.8233], ["O", 0.2952, 0.5192, 0.1736], ["O", 0.563, 0.2439, 0.3368], ["Ga", 0.0802, 0.4327, 0.4264], ["O", 0.6188, 0.0279, 0.2636], ["Ga", 0.1018, 0.991, 0.1764], ["O", 0.4482, 0.1798, 0.0841], ["Ga", 0.1071, 0.0832, 0.5667], ["O", 0.8658, 0.2918, 0.9985], ["Ga", 0.2648, 0.312, 0.6156], ["Ga", 0.2752, 0.6362, 0.7969], ["O", 0.2698, 0.2805, 0.199], ["O", 0.3917, 0.531, 0.4889], ["O", 0.3517, 0.2908, 0.4806], ["O", 0.6376, 0.3625, 0.1066], ["Ga", 0.5995, 0.3784, 0.2684], ["Ga", 0.5129, 0.9008, 0.5351], ["O", 0.0568, 0.7821, 0.6355], ["O", 0.0617, 0.584, 0.4472], ["O", 0.5215, 0.7603, 0.2013], ["O", 0.9376, 0.3686, 0.4342], ["O", 0.4119, 0.6273, 0.7182], ["Ga", 0.0132, 0.9691, 0.9153], ["Ga", 0.596, 0.6188, 0.2039], ["O", 0.1076, 0.6788, 0.1408], ["O", 0.8331, 0.2133, 0.2056], ["O", 0.7279, 0.9186, 0.8784], ["Ga", 0.0184, 0.3226, 0.6767], ["La", 0.8359, 0.5638, 0.4317], ["O", 0.221, 0.1666, 0.6584], ["Ga", 0.458, 0.3054, 0.8342], ["Ga", 0.268, 0.2365, 0.3497], ["Ga", 0.9328, 0.8043, 0.0894], ["O", 0.6714, 0.1155, 0.0264], ["O", 0.6055, 0.5906, 0.0445], ["O", 0.9115, 0.0565, 0.003], ["O", 0.9533, 0.9871, 0.5483], ["O", 0.7908, 0.5351, 0.865], ["O", 0.0305, 0.4543, 0.2094], ["O", 0.5294, 0.0835, 0.5266], ["Ga", 0.6506, 0.0725, 0.411], ["Ga", 0.5883, 0.1318, 0.6814], ["O", 0.1401, 0.9485, 0.0189], ["Ga", 0.2504, 0.8726, 0.9422], ["Ga", 0.7604, 0.9966, 0.0105], ["O", 0.1684, 0.1318, 0.4175], ["O", 0.1974, 0.9551, 0.5392], ["O", 0.8768, 0.6583, 0.0953], ["Ga", 0.4613, 0.8638, 0.7883], ["O", 0.2277, 0.7874, 0.8068], ["O", 0.7815, 0.1608, 0.4427], ["O", 0.1539, 0.5494, 0.741], ["O", 0.3868, 0.8473, 0.6447], ["O", 0.7108, 0.5225, 0.5927], ["O", 0.7725, 0.8623, 0.098], ["O", 0.5305, 0.7858, 0.9096], ["O", 0.7381, 0.4069, 0.3343], ["Ga", 0.4891, 0.2272, 0.478], ["Ga", 0.1792, 0.1663, 0.8171], ["Ga", 0.1504, 0.4492, 0.8912], ["Ga", 0.4359, 0.0808, 0.9558], ["O", 0.9024, 0.7683, 0.4295], ["O", 0.5846, 0.4097, 0.8327], ["O", 0.0106, 0.4989, 0.9541], ["O", 0.5075, 0.5021, 0.273], ["O", 0.7442, 0.0884, 0.6818], ["O", 0.7119, 0.661, 0.2994], ["O", 0.3082, 0.686, 0.3185], ["Ga", 0.4313, 0.7787, 0.3375], ["Ga", 0.1775, 0.4063, 0.1787], ["O", 0.4637, 0.9724, 0.0836], ["O", 0.8891, 0.3761, 0.7444], ["Ga", 0.5642, 0.4505, 0.9893], ["Ga", 0.2521, 0.6406, 0.0884], ["Ga", 0.8862, 0.416, 0.9055], ["Ga", 0.9991, 0.5657, 0.1032], ["La", 0.1128, 0.7578, 0.3498], ["La", 0.7451, 0.7226, 0.925], ["O", 0.3673, 0.9593, 0.8728], ["O", 0.3601, 0.3668, 0.7273]]}, "run_times": ["r²SCAN and HSE06 on the channel's crystal in our DFT code (8 atoms): 8 s on 16 vCPUs (Intel Xeon).", "melt, quench and vibrations of the glass with PET-MAD, 6 runs (120 atoms): 1,755 to 3,401 s each on 4 vCPUs (AMD EPYC, Intel Xeon).", "r²SCAN relaxation of the glass in our DFT code, 6 runs (120 atoms): 153 to 1,069 s each on 16 vCPUs (AMD EPYC, Intel Xeon).", "levels of the glass in our DFT code, once with HSE06 and twice with dielectric-dependent PBE0, 6 runs (120 atoms): 466 to 1,657 s each on 16 vCPUs (AMD EPYC, Intel Xeon).", "melt and quench of the insulator on the channel with PET-MAD, 10 runs (290 atoms): 1,065 to 2,016 s each on 16 vCPUs (AMD EPYC).", "r²SCAN relaxation of the stack in our DFT code, 10 runs (386 atoms): 234 to 537 s each on 16 vCPUs (Intel Xeon)."]}